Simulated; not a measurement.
{"material": "amorphous Si₆₀Y₂₄Al₁₆ oxide", "family": "silicate, aluminate and oxynitride glasses", "design": {"Al": 16, "Mg": 0, "Sr": 0, "La": 0, "Y": 24, "Sc": 0, "Ta": 0, "Ti": 0, "nitrogen": 0}, "nominal_atomic_percent": {"Si": 21.43, "Y": 8.57, "Al": 5.71, "O": 64.29}, "method": "A learned potential (a NEP fitted to r²SCAN) cooled 16 melts of about 401 atoms from 3848 K at 7 K/ps in LAMMPS. Anions were kept from pairing in the melts, and any percentage of N in the name is of the anions. The densities and neighbours are the potential's, at 300 K, over the 16 that stayed amorphous. The mean coordination counts the anions around a cation, which lie within 2.4 Å of Al, 2.1 Å of Si and 3 Å of Y. The neighbours are counted in the same way. The rest are means over small cells, which the potential quenched faster. r²SCAN in the DFT code relaxed the atoms without spin, in a cell whose volume the potential had set, and HSE06 was run on the result. A gap lies between a cell's highest filled and lowest empty levels at Γ, so tail and defect states count. The formation energy is from the elements' crystals and O₂ and N₂ molecules, with no correction. The quench is many orders of magnitude faster than any real melt's, and the glass has no hydrogen or pores, so a deposited film may be denser or lighter. This composition may crystallise or unmix when it is really melted.", "check_against_measurements": {"summary": "This method's density was compared with 56 measurements on bulk silicate, aluminate and oxynitride glasses, of which 23 were new after the potential's last refit. It was 4% low on average and 11% low at worst, in the only glass with Ta, and a change between two glasses was off by 3.7% (root mean square). Only one glass had Ti, and every one with nitrogen also had Mg, Sr, Sc, Y or La. The number density is the same quantity over the known mean mass, so it has the same errors. No deposited film was compared, and nor was any gap, formation energy or coordination number.", "properties": {"density": {"bar": "met", "least_change_taken_as_resolved": "8%"}, "number density": {"bar": "met", "least_change_taken_as_resolved": "8%"}}}, "density_g_per_cm3": {"mean": 3.018, "standard_error": 0.012}, "atoms_per_nm3": {"mean": 71.368, "standard_error": 0.258}, "mean_coordination": {"mean": 4.608, "standard_error": 0.011}, "formation_energy_ev_per_atom": {"mean": -3.148, "standard_error": 0.007}, "r2scan_gap_ev": {"mean": 4.899, "standard_error": 0.063}, "hse06_gap_ev": {"mean": 6.004, "standard_error": 0.061}, "each_glass_density_g_per_cm3": [3.008, 3.121, 3.093, 2.973, 3.046, 3.052, 2.989, 2.951, 2.973, 2.978, 2.988, 3.02, 3.067, 3.009, 2.989, 3.035], "neighbours": {"Al": {"O": {"number": 4.123, "distance_angstrom": 1.78}}, "Si": {"O": {"number": 4.005, "distance_angstrom": 1.631}}, "Y": {"O": {"number": 6.438, "distance_angstrom": 2.375}}}, "small_cells": {"asked": 6, "relaxed": 6, "with_hse06": 6, "whose_relaxation_ended_early": 0, "with_crystalline_order": 0}, "run_times": ["a learned potential's quench at 7 K/ps in LAMMPS, 4 melts to a run, 4 runs (398 to 403 atoms): 4,200 to 4,607 s each on 4 vCPUs (AMD EPYC).", "a learned potential's quench of 6 small cells in LAMMPS (81 atoms): 206 s on 4 vCPUs (AMD EPYC).", "r²SCAN relaxation, 6 runs (79 to 81 atoms): 22 to 106 s each on 16 vCPUs (AMD EPYC, Intel Xeon).", "r²SCAN single point, 6 runs (79 to 81 atoms): 7 to 28 s each on 16 vCPUs (AMD EPYC, Intel Xeon).", "HSE06 single point, 6 runs (79 to 81 atoms): 11 to 51 s each on 16 vCPUs (AMD EPYC, Intel Xeon)."]}